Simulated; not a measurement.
{"formula": "Tl2Pb3US6", "space_group": "C2/m", "property": "magnetic ground state among collinear orders", "method": {"name": "r²SCAN+rVV10", "program": "dft", "known_error": "On compounds of Ce, Yb and the actinides in our tests, it told rightly whether a magnet has a net moment or is an antiferromagnet in 29 of 41, and gave moments to 30 of 43 that have no magnetic order. Its competing phases and elements may have used any of our builds. Put on one zero, their energies agreed within 0.13 meV per atom in nine of ten, but about one magnetic run in fifty ended in another state."}, "notes": ["The moments are spins alone, and a site's is that within a sphere whose radius is about 0.4 of its atom's shortest bond.", "A label such as S2 counts that element's sites, in the structure's order.", "The values with spin–orbit coupling rest on a further run, with no atom moved and the spins started along c. All the others leave it out. A small change in an actinide's spin doesn't show that the coupling matters little.", "A partly filled 5f shell has several states in r²SCAN, and a calculation can end in one that is up to 0.1 eV per atom above the lowest, with another gap and another ranking of the magnetic orders.", "The moments on uranium are the spins alone, without the orbital moment, which opposes the spin and is usually as large or larger. The real moments on uranium, and their order, may be quite different, or they may vanish.", "r²SCAN puts the filled 5f levels of uranium too high and the empty ones too low, so the real gap may be much wider than r²SCAN's.", "The ground state's two gaps alone don't show whether spin–orbit coupling has inverted the bands.", "With spin–orbit coupling a gap in r²SCAN+rVV10 is usually too narrow, unless the bands are inverted, so it needn't be nearer the real one than the gap without."], "caution": "Some of these results are doubtful; see the notes after them.", "values": {"magnetic_order": "antiferromagnetic", "kind_of_order_is_decided_in_this_method": false, "net_moment_μB_per_formula_unit": 0.0, "site_moments_μB": {"U": [1.94, -1.94], "S2": [0.04, -0.04]}, "with_spin_orbit": {"sizes_of_spin_moments_μB": {"U": 1.79}}, "without_it_on_the_same_k_points": {"sizes_of_spin_moments_μB": {"U": 1.94}}, "list_of_orders": [{"order": "the ground state's order (spins opposed in all of the U–U pairs at 7.15 Å and 2/3 at 7.48 Å)", "energy_meV_per_magnetic_atom": -0.6}, {"order": "spins opposed in none of the U–U pairs at 7.15 Å and 2/3 at 7.48 Å", "energy_meV_per_magnetic_atom": -0.4}, {"order": "parallel spins", "energy_meV_per_magnetic_atom": 0}, {"order": "spins opposed in all of the U–U pairs at 7.15 Å and none at 7.48 Å", "energy_meV_per_magnetic_atom": 0.1}]}, "structure": {"cell": {"a": 7.466, "b": 12.929, "c": 7.179, "beta": 110.11}, "sites": [["Tl", "4g", 0, 0.1691, 0], ["Pb", "2c", 0, 0, 0.5], ["Pb", "4h", 0, 0.3403, 0.5], ["U", "2b", 0, 0.5, 0], ["S", "4i", 0.2864, 0, 0.2591], ["S", "8j", 0.225, 0.3553, 0.2396]], "relaxed_in": "r²SCAN+rVV10", "starting_structure": "a calculated one from the Alexandria database"}, "ground_state": {"method": "r²SCAN+rVV10", "program": "dft", "energy_above_hull_meV_per_atom": 23}, "notes_on_the_results": {"notes": ["By their coarse meshes of k-points, the list's energies can be several meV off.", "The magnetic order is undecided, since the orders that were compared may have ended in different structures or states. The values are for the one that ends lowest. Spins are opposed in all of the U–U pairs at 7.18 Å and in 2/3 at 7.46 Å. With its spins parallel, the net moment is 2.00 μB per formula unit, which counts the spin outside the spheres too.", "This is the lowest state found from seven collinear starts. The list's distances and energies, per U, are from rougher runs with fewer k-points, on the structure relaxed from parallel spins. With the two compared states relaxed and with the full k-points, this state lies 15.1 meV per U below parallel spins. The list leaves out the state without moments, which lies at +1123.", "The spins lie far apart for so large a coupling. So the final difference probably comes from a distortion or a state that only one of the orders reached."]}}